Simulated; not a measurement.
{"formula": "Ce4PuS10", "space_group": "I4/m", "property": "Bader charges", "method": {"name": "r²SCAN, with Bader's analysis of the density", "program": "our DFT code", "known_error": "In our tests on over 100 crystals, our DFT code's and VASP's mean charges of an element differed by 0.01 e in the median, and by about 0.3 e at most, in perchlorates, where our DFT code's match a calculation with all the electrons."}, "notes": ["A Bader charge is not an oxidation state: in a salt it's usually smaller, and in an alloy it also counts how the atoms share the space.", "Our own script averages the atoms' charges, and gives any maximum of the density on a bond between two like atoms of a non-metal or metalloid to those atoms.", "The values leave out spin–orbit coupling.", "The remaining notes are on the crystal's structure and ground state.", "r²SCAN leaves the 4f electron of trivalent Ce at the Fermi level, which can make an insulator a metal. A partly filled 4f shell has several states in r²SCAN, and a calculation can end in one that is up to 0.1 eV per atom above the lowest.", "A partly filled 5f shell has several states in r²SCAN, and a calculation can end in one that is up to 0.1 eV per atom above the lowest, with another gap and another ranking of the magnetic orders.", "r²SCAN puts the filled 5f levels of plutonium too high and the empty ones too low, so the real gap may be much wider than r²SCAN's.", "r²SCAN can choose the wrong magnetic order, or give one to a crystal that really has none."], "caution": "The crystal's structure or ground state is in some doubt; see the notes after the results.", "structure": {"cell": {"a": 10.319, "c": 6.577}, "sites": [["Ce", "8h", 0.2003, 0.3996, 0], ["Pu", "2a", 0, 0, 0], ["S", "4d", 0, 0.5, 0.25], ["S", "16i", 0.0993, 0.1977, 0.2487]], "relaxed_in": "r²SCAN", "starting_structure": "a calculated one from the Alexandria database"}, "values": {"mean_charges_e": {"Ce": 1.99, "Pu": 2.01, "S": -1.0}, "mean_basin_volumes_Å3": {"Ce": 18.2, "Pu": 18.4, "S": 25.9}}, "ground_state": {"method": "r²SCAN", "program": "our DFT code", "energy_above_hull_meV_per_atom": 43, "magnetic_order": "antiferromagnetic", "kind_of_order_is_decided_in_this_method": false}, "notes_on_the_results": {"notes": ["The remaining notes are on the crystal's structure and ground state.", "The ground state's moments on plutonium are the spins alone, without the orbital moments that spin–orbit coupling brings. The real moments on plutonium, and their order, may be quite different, or they may vanish.", "The magnetic order is undecided, since the orders that were compared may have ended in different structures or states.", "Its Ce comes out tetravalent, with no moment, which is doubtful in a compound without N, O, F or Cl: in our tests Ce was trivalent in all 30 such compounds that had a gap and a measured structure, though most of their formulas ask for that. So the real crystal, if it exists, may have moments on Ce, and then a narrower gap or none, whatever the method's usual error."]}, "run_times": {"this_property": ["Our DFT code, r²SCAN single point with Bader charges (30 atoms, 96 k-points, spin-polarised): 39 min on 16 vCPUs (Intel Xeon)."]}}